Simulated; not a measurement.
{"formula": "CuPdSbSe3", "space_group": "P2_12_12_1", "property": "relaxed structure and formation energy", "method": {"name": "r²SCAN", "program": "dft", "known_error": "On compounds other than oxides and halides in our tests, it missed measured formation enthalpies by 0.06 eV per atom and volumes by 1.6% on average. Its competing phases and elements may have used any of our builds. Put on one zero, their energies agreed within 0.13 meV per atom in nine of ten, but about one magnetic run in fifty ended in another state."}, "notes": ["A learned potential took the relaxation's first steps, and DFT finished it. No distortion of lower symmetry was looked for, except any that an order of spins or orbitals brings, so the crystal may be unstable against one.", "The values with spin–orbit coupling rest on a further run, with no atom moved. All the others leave it out.", "The hull is built from a list of measured and predicted phases of these elements, in the same method. Most of those were relaxed by a learned potential and then loosely by DFT, which in a few left the potential's cell as it was.", "In our tests the cohesive energies of 22 transition metals missed by 0.4 eV per atom on average, and a compound carries its elements' errors in proportion.", "A label such as Se1 counts that element's sites, in the structure's order.", "Our list of phases has no other structure of this formula, so none was compared.", "r²SCAN puts Cu's and Ag's filled d levels too high, so such a compound's gap is typically 0.6 to 1.1 eV too narrow, and can close."], "caution": "Some of these results are doubtful; see the notes after them.", "structure": {"cell": {"a": 5.195, "b": 7.931, "c": 13.363}, "sites": [["Cu", "4a", 0.0316, 0.1141, 0.4377], ["Pd", "4a", 0.009, 0.6344, 0.7503], ["Sb", "4a", 0.0531, 0.1247, 0.1314], ["Se", "4a", 0.2192, 0.1339, 0.9138], ["Se", "4a", 0.2316, 0.6303, 0.9155], ["Se", "4a", 0.2504, 0.6183, 0.2039]], "relaxed_in": "r²SCAN", "before_relaxation": {"source": "a calculated one from the Open Quantum Materials Database", "space_group": "P2_12_12_1", "cell": {"a": 5.143, "b": 8.027, "c": 13.392}, "sites": [["Cu", "4a", 0.0315, 0.1105, 0.4411], ["Pd", "4a", 0.0135, 0.6395, 0.7485], ["Sb", "4a", 0.0781, 0.1244, 0.1349], ["Se", "4a", 0.2275, 0.1404, 0.9152], ["Se", "4a", 0.2417, 0.631, 0.9135], ["Se", "4a", 0.2491, 0.6157, 0.2035]]}}, "values": {"formation_energy_eV_per_atom": -0.332, "energy_above_hull_meV_per_atom": 0, "cohesive_energy_eV_per_atom": 3.35, "band_gap_eV": 0.52, "gap_is_direct": false, "least_direct_gap_eV": 0.54, "density_g_per_cm3": 6.38, "volume_Å3_per_atom": 22.94, "magnetic_order": "none", "formation_energy_with_spin_orbit_eV_per_atom": -0.327, "band_gap_with_spin_orbit_eV": 0.49, "least_direct_gap_with_spin_orbit_eV": 0.5, "dimensions_of_bonding": 3, "is_polar": false, "nearest_neighbours_Å": {"Cu–Se": 2.38, "Pd–Se": 2.44, "Sb–Se": 2.65}, "neighbours": {"Cu": "4 Se (1 at 2.38 and 3 at 2.39 Å) [CuSe₄ tetrahedron, angles 102 to 118°]", "Pd": "4 Se (1 at 2.44, 1 at 2.45 and 2 at 2.49 Å) and 1 Sb at 3.37 Å [PdSe₄ square]", "Sb": "4 Se (3 at 2.65 to 2.71 and 1 at 3.03 Å) and 1 Pd at 3.37 Å [SbSe₄, all to one side, with angles of 79 to 161°]", "Se1": "1 Cu at 2.38 Å, 1 Pd at 2.49 Å and 2 Sb at 2.65 and 3.03 Å", "Se2": "2 Cu at 2.39 Å, 1 Pd at 2.49 Å and 1 Sb at 2.70 Å", "Se3": "1 Cu at 2.39 Å, 2 Pd at 2.44 and 2.45 Å and 1 Sb at 2.71 Å"}, "shortest_distances_of_other_pairs_Å": {"Cu–Cu": 3.76, "Cu–Sb": 3.87, "Pd–Pd": 3.97, "Cu–Pd": 3.99}, "lowest_mixture_of_other_formulas": [{"formula": "CuSe", "space_group": "P-3m1", "share_of_atoms": 0.333, "formation_energy_eV_per_atom": -0.203, "structure_is_from": "our own calculations"}, {"formula": "PdSbSe", "space_group": "P2_13", "share_of_atoms": 0.3, "formation_energy_eV_per_atom": -0.442, "structure_is_from": "the Materials Project"}, {"formula": "PdSe2", "space_group": "Pbca", "share_of_atoms": 0.2, "formation_energy_eV_per_atom": -0.325, "structure_is_from": "the Materials Project"}, {"formula": "Sb2Se3", "space_group": "Pnma", "share_of_atoms": 0.167, "formation_energy_eV_per_atom": -0.287, "structure_is_from": "the Materials Project"}], "energy_above_that_mixture_meV_per_atom": -19}, "notes_on_the_results": {"notes": ["With a gap as narrow as this crystal's, r²SCAN can put the wrong valley lowest, as it does in Ge.", "Through its 4 Se, Cu shares corners with 2 Cu (Cu–Se–Cu 104°), 5 Pd and 5 Sb. Through its 4 Se, Pd shares edges with 2 Sb, and corners with 5 Cu, 2 Pd (Pd–Se–Pd 108°) and 1 Sb. Through its 4 Se, Sb shares edges with 2 Pd, and corners with 5 Cu, 1 Pd and 2 Sb (Sb–Se–Sb 115°).", "The formation energy is relative to fcc Cu, fcc Pd (ferromagnetic in r²SCAN, unlike the real metal; the moments lower that metal by about 10 meV per Pd atom), rhombohedral Sb and trigonal Se.", "The relaxed crystal is itself among the listed phases, one from OQMD.", "No moments survive from a start with parallel spins.", "The band gap is indirect, from a point near k = (0.39, 0.16, 0) to a point near k = (0.33, 0, 0). At their nearest, the two edges' k-points lie 0.14 Å⁻¹ apart. The least direct gap lies at a point near k = (0.33, 0, 0). Here k is in the reciprocal axes of the conventional cell."]}, "run_times": {"relaxation_and_ground_state": ["The learned potential PET-MAD, first guess at the structure, which DFT may not use (24 atoms): 14 s on 4 vCPUs (AMD EPYC).", "r²SCAN single point, 2 runs (24 atoms, 24 k-points): 36 s and 70 s (spin-polarised) on 4 vCPUs (AMD EPYC).", "r²SCAN single point, 2 runs (24 atoms): 26 s (105 k-points) and 27 s (96 k-points) on 16 vCPUs (AMD EPYC).", "r²SCAN relaxation (24 atoms, 36 k-points, 7 steps): 36 s on 16 vCPUs (AMD EPYC).", "r²SCAN single point with band energies, 3 runs (24 atoms, 40 k-points): from 26 s (bands at 24 k-points) to 56 s (bands at 80 k-points) on 16 vCPUs (AMD EPYC), summing to 1.8 min.", "r²SCAN+SOC single point with band energies (24 atoms, 24 k-points, bands at 14 k-points): 67 s on 16 vCPUs (AMD EPYC).", "Together these used 79 vCPU-minutes."]}}